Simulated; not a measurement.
{"formula": "Zn4Se3S", "space_group": "R3m", "property": "piezoelectric response", "method": {"name": "r²SCAN, from the Berry phases and stresses of strained cells, the Born charges and the vibrations at Γ, at 0 K", "program": "dft", "known_error": "In our tests of r²SCAN on three crystals like wurtzite, d₃₃ was 2 to 20% from the measured one, and a soft crystal's coefficients, or those whose electrons' and atoms' parts largely cancel, can be much further off."}, "notes": ["The coefficients are the independent ones of one domain, in Voigt's notation, with x along a and y in the plane of a and b. e is for a held strain, and d for a free crystal.", "The remaining notes are on the crystal's structure and ground state.", "The gap in r²SCAN is typically 20 to 30% too narrow, by our tests."], "caution": "Some of these results are doubtful; see the notes after them.", "structure": {"cell": {"a": 3.957, "c": 38.791}, "sites": [["Zn", "3a", 0, 0, 0], ["Zn", "3a", 0, 0, 0.2482], ["Zn", "3a", 0, 0, 0.4966], ["Zn", "3a", 0, 0, 0.7448], ["Se", "3a", 0, 0, 0.3114], ["Se", "3a", 0, 0, 0.5598], ["Se", "3a", 0, 0, 0.8081], ["S", "3a", 0, 0, 0.0602]], "relaxed_in": "r²SCAN", "starting_structure": "a calculated one from the Alexandria database"}, "values": {"largest_longitudinal_e_C_per_m2": 0.05, "largest_longitudinal_d_pC_per_N": 0.5, "largest_shear_d_pC_per_N": 0.7, "size_of_hydrostatic_d_pC_per_N": 0.2, "largest_longitudinal_g_mV_m_per_N": 6.2, "largest_thickness_coupling_k2_percent": 0.0, "largest_shear_thickness_coupling_k2_percent": 0.0, "largest_clamped_film_e31f_C_per_m2": 0.03, "largest_harvesting_figure_GPa": 0.0, "e_C_per_m2": {"e15": -0.01, "e22": 0.02, "e31": -0.01, "e33": 0.05}, "d_pC_per_N": {"d15": -0.4, "d22": 0.2, "d31": -0.2, "d33": 0.5}, "elastic_constants_GPa": {"C11": 118, "C12": 47.0, "C13": 39.6, "C33": 127, "C44": 27.2, "C14": 11.2}}, "ground_state": {"method": "r²SCAN", "program": "dft", "energy_above_hull_meV_per_atom": 9, "magnetic_order": "none"}, "notes_on_the_results": {"notes": ["The longitudinal e is largest in size along c, at +0.05 C/m². Of that, −0.79 comes from the electrons with the atoms held, and +0.84 from the atoms' shifts, to which the vibration at 209 cm⁻¹ (52% Se and 47% Zn, by kinetic energy) gives +0.60.", "A plate's most nearly longitudinal thickness vibration has a coupling k² of under 0.1%, however the plate is cut. A shear thickness vibration's k² is under 0.1% in any cut.", "In a film that its substrate holds in the plane, the transverse coefficient e₃₁,f, which is the charge on its faces for a stretch in the plane, is up to 0.03 C/m² in size, with the film's normal along (x, y, z) = (0.00, 0.83, 0.56). The harvesting figure e₃₁,f²/ε is under 0.1 GPa.", "In size, the largest longitudinal d is 0.5 pC/N, along c. The largest voltage coefficient g of a plate with electrodes on its faces, which is d over the free crystal's permittivity, both along its normal, is 6.2 mV m/N, along c. The largest shear coefficient of any cut is 0.7 pC/N in size, with the field along (x, y, z) = (0.00, −0.56, 0.83), and the shear in a plane that contains the field. The hydrostatic coefficient, which is the polarisation that an equal pressure on all sides gives, is 0.2 pC/N in size. For a field along the polar axis, in whichever sense gives the larger result, the least of the three principal strain coefficients is −0.2 pC/N. That is no further from zero than its error of 0.8 pC/N, so its sign isn't settled.", "No total e here reaches 0.1 C/m², and two programs' values can differ by 0.02 C/m², so e and the figures that follow from it are rough."]}, "run_times": {"this_property": ["r²SCAN DFPT Γ-point phonons, permittivity and Born charges with their ground state (8 atoms, 100 k-points, further k-points of its own for the field's response): 3.2 min on 4 vCPUs (AMD EPYC 7R32).", "r²SCAN single point with Berry-phase polarisation (8 atoms, 9×9×9 k-mesh): 84 s on 4 vCPUs (AMD EPYC).", "r²SCAN single point with Berry-phase polarisation, 4 runs (8 atoms, 9×9×9 k-mesh): 47 to 59 s each on 16 vCPUs (AMD EPYC), summing to 3.5 min.", "Together these used 74 vCPU-minutes."]}}